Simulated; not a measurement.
{"material": "amorphous Sn₆₁Zn₂₀Hf₁₉ oxide", "nominal_atomic_percent": {"Hf": 6.79, "O": 64.29, "Sn": 21.79, "Zn": 7.14}, "how_its_cells_were_made": "The learned potential PET-MAD-S 1.6 cooled 6 melts of about 101 atoms (starting temperature 3200 to 3900 K) at 71 to 220 K/ps, with its pressure corrected to DFT's, to 45% of their starting temperature, and then to 300 K in a few ps. VASP, in r²SCAN+rVV10 without spin, then relaxed each glass's atoms and volume at 0 K. Springs kept the hot anions from pairing. So fast a quench leaves more disorder than a real glass has, and the composition may really crystallise or unmix.", "cell": "Number 2 of 6. One cell's values scatter about the glass's.", "atoms_in_the_cell": {"Hf": 7, "O": 65, "Sn": 22, "Zn": 7}, "structure": {"method": "A learned potential's quench, last relaxed in r²SCAN+rVV10 by our DFT code.", "cubic_cell_side_angstrom": 10.81, "positions_angstrom": {"Hf": [[8.2, 1.81, 2.87], [0.35, 1.79, 5.49], [7.98, 3.38, 0.19], [9.54, 9.54, 4.48], [3.38, 0.91, 6.7], [1.11, 3.56, 9.98], [3.95, 8.07, 9.29]], "O": [[3.92, 2.25, 3.07], [9.76, 3.38, 9.88], [9.27, 2.41, 4.63], [6.15, 6.55, 6.55], [1.49, 5.36, 10.7], [0.78, 8.82, 5.25], [4.57, 4.41, 1.15], [8.95, 9.43, 0.27], [9.48, 7.44, 4.97], [7.97, 8.13, 9.01], [7.45, 5.77, 3.89], [2.33, 9.41, 8.81], [0.47, 8.34, 0.04], [3.3, 7.54, 4.78], [5.48, 6.81, 9.8], [1.89, 5.45, 2.6], [6.44, 10.42, 9.7], [10.27, 9.9, 8.46], [10.56, 8.6, 2.87], [3.23, 7.15, 0.19], [0.7, 4.5, 8.1], [9.13, 5.46, 6.54], [2.31, 2.58, 6.23], [10.06, 0.18, 5.66], [4.84, 4.74, 4.0], [4.49, 4.07, 6.65], [9.21, 3.38, 1.98], [1.16, 3.02, 1.18], [6.2, 8.98, 1.53], [6.15, 2.51, 10.43], [2.28, 8.28, 2.34], [9.4, 6.13, 9.54], [3.37, 6.94, 7.72], [7.56, 0.24, 4.46], [7.58, 3.46, 6.68], [3.26, 9.71, 6.08], [3.92, 0.95, 8.58], [1.22, 1.53, 9.55], [3.02, 3.92, 9.14], [8.15, 9.03, 6.38], [1.77, 0.39, 4.01], [8.33, 1.4, 0.69], [10.17, 5.02, 4.18], [4.18, 9.84, 3.13], [7.4, 5.46, 0.83], [1.39, 0.07, 1.11], [7.84, 8.61, 3.56], [10.35, 5.99, 1.64], [3.96, 9.64, 10.75], [10.11, 2.48, 7.18], [1.35, 0.48, 6.96], [6.38, 0.7, 2.18], [5.81, 8.67, 5.08], [9.52, 0.17, 2.77], [1.9, 5.39, 5.59], [5.25, 8.99, 7.89], [6.76, 3.3, 1.97], [5.15, 1.32, 5.8], [4.78, 6.84, 2.59], [0.97, 2.74, 3.71], [3.41, 1.53, 0.64], [0.33, 7.51, 7.66], [7.24, 0.81, 7.66], [7.42, 4.52, 9.0], [6.88, 2.87, 4.3]], "Sn": [[8.46, 4.27, 4.95], [7.38, 6.37, 9.85], [7.16, 9.63, 7.97], [4.5, 7.9, 6.34], [6.19, 9.84, 3.49], [4.19, 8.46, 1.57], [10.02, 8.04, 9.27], [1.31, 6.86, 1.15], [1.06, 9.33, 7.19], [9.44, 4.26, 8.08], [2.42, 9.31, 4.16], [7.3, 10.46, 0.61], [6.02, 5.27, 2.37], [7.47, 7.42, 5.29], [2.6, 4.41, 7.21], [7.21, 1.62, 5.88], [2.62, 0.22, 10.11], [10.53, 9.85, 1.37], [3.18, 5.75, 4.01], [2.11, 1.62, 2.39], [0.17, 4.2, 2.53], [5.03, 2.43, 1.36]], "Zn": [[0.07, 6.37, 5.93], [4.76, 2.99, 4.79], [9.49, 6.83, 3.1], [3.58, 5.19, 10.55], [6.13, 4.69, 7.35], [5.76, 1.35, 9.0], [10.59, 1.01, 8.34]]}}, "density": {"method": "The volume that VASP's r²SCAN+rVV10 gave after the learned potential's quench.", "known_error": "It was 4% from the measured density (root mean square) in 45 oxide glasses and dense films.", "g_per_cm3": 7.04}, "thermal_conductivity": {"method": "Calculated by the harmonic theory of Allen and Feldman, in r²SCAN+rVV10 without spin, by our plane-wave PAW DFT code. That relaxed the cell's atoms again at its volume, to 0.003 eV/Å, and found its force constants by perturbation theory, at 500 eV and Γ. They were interpolated to 4×4×4 wavevectors, with the long-ranged forces of the Born charges. A mode's diffusivity sums its couplings to the others by the heat flux, and we gave that sum's delta function a Gaussian's standard deviation of 1 meV, which is four spacings of the lower half of the modes. The modes have Bose–Einstein statistics, and the structure is frozen at every temperature. Anharmonicity, the long free paths of sound waves, any electrons' heat and a film's interfaces are left out.", "known_error": "It usually reads low, and it failed its check on films. For about 55 bulk oxide glasses at room temperature, it gave a median 0.8 of the measured value, and 0.65 to 1.1 for eight in ten. About a quarter of those were measured as diffusivities, which we multiplied by our own heat capacities. For 19 oxide and nitride films the median was 0.8 too, but that range was 0.5 to 1.6, and it predicted the changes between one laboratory's films no better than assuming none. In–Zn and In–Ga–Zn oxides read 0.45 to 0.75, and no oxide of Hf or Zr could be checked. Other temperatures are nearly unchecked, and the cold values can be much lower still, as Si₃N₄'s was at 100 K.", "at_300_k_w_per_m_k": 0.796, "along_x_y_and_z_at_300_k_w_per_m_k": [0.761, 0.791, 0.835], "by_temperature_w_per_m_k": {"100 K": 0.415, "150 K": 0.562, "200 K": 0.667, "250 K": 0.743, "300 K": 0.796, "400 K": 0.861, "500 K": 0.898, "600 K": 0.919}}, "dielectric_response": {"method": "Perturbation theory in r²SCAN+rVV10 by our DFT code, on a shifted 2×2×2 mesh, with the ions' part from the harmonic modes at Γ. One soft mode can dominate that part in a cell.", "known_error": "These weren't themselves checked against measurements. In 356 oxide cells both constants were a median 2% above those of a method in VASP, whose static constant erred by about 25% against measured oxides. That one was 1.6 to 1.8 times too high for five of nine films with much La or Zr, and only 0.4 to 0.6 of the four highest measured constants, those of Nb₂O₅, SrTa₂O₆, LaLuO₃ and a bismuth borate.", "electronic_dielectric_constant": 4.27, "static_dielectric_constant": 16.0, "mean_born_charges_e": {"Hf": 4.9, "O": -2.16, "Sn": 4.1, "Zn": 2.27}}, "notes_on_the_results": {"remarks": ["1 of the 6 melts showed Bragg peaks at first, and ended amorphous only when cooled again, faster."]}, "run_times": ["r²SCAN+rVV10 relaxation, perturbation theory with a field and Allen–Feldman sums in our DFT code (101 atoms): 658 s on 16 vCPUs (AMD EPYC)."]}